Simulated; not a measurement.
{"formula": "Y2Fe17C3", "space_group": "R-3m", "property": "vacancy", "of": {"defect": "C vacancy", "charge": 0}, "method": {"name": "r²SCAN supercell, relaxed in a fixed cell", "program": "dft", "known_error": "In 25 pure metals the vacancy's energy was 0.3 eV from the measured one on average and up to 1.1 eV off; no alloy or metallic compound was checked, and of magnetic compounds only two oxides, whose O vacancies were 0.3 and 0.9 eV too high."}, "notes": ["It is in a ferromagnetic supercell of 88 atoms that repeats every 10.9 Å.", "In the compound the chemical potential of C is at most its element's, and wherever it is lower, the vacancy costs less by as much.", "The remaining notes are on the crystal's structure and ground state.", "r²SCAN puts the magnetic metals Cr, Fe and Co too low in energy beside many of their compounds, so one that has been made can seem unstable, most of all where that element is among its competing phases.", "r²SCAN can give a metal moments that are too large, or that the real one lacks, and can choose the wrong order."], "values": {"formation_energy_with_its_atom_put_in_its_element_eV": 0.46, "the_same_with_no_atom_moved_eV": 0.52, "element_as": "graphite (space group P6_3/mmc)", "change_of_net_moment_muB": 0.6}, "structure": {"cell": {"a": 8.713, "c": 12.534}, "sites": [["Y", "6c", 0, 0, 0.3419], ["Fe", "6c", 0, 0, 0.0961], ["Fe", "9d", 0.5, 0, 0.5], ["Fe", "18f", 0.2835, 0, 0], ["Fe", "18h", 0.1626, 0.8374, 0.1795], ["C", "9e", 0.5, 0, 0]], "relaxed_in": "r²SCAN", "starting_structure": "a calculated one from the Materials Project"}, "ground_state": {"method": "r²SCAN", "program": "dft", "energy_above_hull_meV_per_atom": 49, "magnetic_order": "ferromagnetic"}, "notes_on_the_results": {"notes": ["Relaxing moves the nearest atoms: 4 Fe by 0.05 Å inwards on average.", "A learned potential (PET-OMat) gave DFT its first guess, and found no other low minimum by pushing the atoms around this vacancy."]}, "run_times": {"this_property": ["The learned potential PET-OMat, relaxations of a supercell with a vacancy (87 atoms, 1 defect position): 42 s on 16 vCPUs (AMD EPYC).", "r²SCAN relaxation in a fixed cell, 2 runs (3×3×3 k-mesh, spin-polarised): 99 s (87 atoms, 5 steps) and 3.8 min (88 atoms, 4 steps) on 16 vCPUs.", "r²SCAN single point, 4 runs (spin-polarised): from 7 s (22 atoms, 108 k-points) to 9.0 min (87 atoms, 175 k-points) on 16 vCPUs, summing to 13 min.", "Together these used 5.2 vCPU-hours.", "Its runs, timed or not, include those on the perfect crystal, but not any shared ones behind its element's energy."]}}